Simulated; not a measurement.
{"formula": "AgCr2PaO8", "space_group": "I-4m2", "property": "electric field gradients and quadrupole couplings", "method": {"name": "r²SCAN", "program": "dft", "known_error": "In our tests on 74 crystals, none a known magnet or with a U, 83 quadrupole couplings lay typically 10% from the measured ones, but small ones can be far off, and in four salts with nearly degenerate d orbitals Fe's Mössbauer splittings were mostly 1.6 to 3 times too large."}, "notes": ["The gradients are for atoms at rest. Vzz is the tensor's principal value of largest size. A coupling is the size of eQVzz/h, for the isotope's tabulated quadrupole moment Q (Stone, IAEA, INDC(NDS)-0833, 2021). A site's number counts its element's sites in the structure's order.", "Spin–orbit coupling is left out, which can move the gradients at and beside Pa. In our tests it moved some heavy elements' by next to nothing, and Bi's in Bi₂Se₃ by over half.", "The gradients are those of the magnetic state, whose order, uneven filling of the orbitals or slight distortion can give a site a gradient or an asymmetry that the structure's symmetry forbids. Where it makes a site's atoms differ, the largest is given. An NQR line leaves out the hyperfine field of that order, which would split it.", "The remaining notes are on the crystal's structure and ground state.", "Few compounds of Pa have been made, so a missing competing phase is likelier than usual.", "r²SCAN can choose the wrong magnetic order, or give one to a crystal that really has none."], "caution": "Some of these results are doubtful; see the notes after them.", "values": {"sites": {"Ag": {"Vzz_1e21_V_per_m2": 1.91, "asymmetry": 0.0}, "Cr1": {"Vzz_1e21_V_per_m2": 1.52, "asymmetry": 0.0, "isotope": "53Cr", "quadrupole_coupling_size_MHz": 5.5, "highest_NQR_line_MHz": 2.75}, "Cr2": {"Vzz_1e21_V_per_m2": -3.69, "asymmetry": 0.0, "isotope": "53Cr", "quadrupole_coupling_size_MHz": 13.4, "highest_NQR_line_MHz": 6.7}, "Pa": {"Vzz_1e21_V_per_m2": null}, "O1": {"Vzz_1e21_V_per_m2": 4.78, "asymmetry": 0.26, "Vzz_axis": "towards a neighbouring Cr", "isotope": "17O", "quadrupole_coupling_size_MHz": 2.96, "highest_NQR_line_MHz": 0.876}, "O2": {"Vzz_1e21_V_per_m2": 3.73, "asymmetry": 0.95, "Vzz_axis": "towards a neighbouring Cr", "isotope": "17O", "quadrupole_coupling_size_MHz": 2.31, "highest_NQR_line_MHz": 0.616}}}, "structure": {"cell": {"a": 7.041, "c": 6.436}, "sites": [["Ag", "2a", 0, 0, 0], ["Cr", "2b", 0, 0, 0.5], ["Cr", "2c", 0, 0.5, 0.25], ["Pa", "2d", 0, 0.5, 0.75], ["O", "8i", 0.2064, 0, 0.3455], ["O", "8i", 0.3198, 0, 0.9132]], "relaxed_in": "r²SCAN", "starting_structure": "a calculated one from the Alexandria database"}, "ground_state": {"method": "r²SCAN", "program": "dft", "energy_above_hull_meV_per_atom": 83, "magnetic_order": "ferromagnetic", "kind_of_order_is_decided_in_this_method": false}, "notes_on_the_results": {"notes": ["In 10²¹ V/m², Vzz comes out as +52.4 (asymmetry 0.00) at Pa. That isn't given as a value, since the f shell may be partly filled, and this calculation can't be relied on for which of its orbitals are filled.", "By Löwdin's projections, O1's p orbital along the axis of Vzz holds 1.50 electrons, and the two across it 1.66 each on average; O2's p orbital along the axis of Vzz holds 1.50 electrons, and the two across it 1.61 each on average. These counts move charge from anions to cations, so they compare only between sites with like neighbours, and to about 0.03 electron. In our tests an imbalance of under 0.2 electron followed the gradient poorly.", "Where the asymmetry is near 1, Vzz's sign and axis say little.", "The remaining notes are on the crystal's structure and ground state.", "The magnetic order is undecided, since the lowest states are too close to rank with confidence.", "The gap depends on the order: in r²SCAN and on the same k-points, another state, with opposed spins and no net moment, has a gap that is 0.29 eV wider.", "Without a U, the gap in r²SCAN of a compound with moments on an open d shell can be several times too narrow."]}, "run_times": {"this_property": ["r²SCAN single point with electric field gradients (12 atoms, 256 k-points, spin-polarised): 47 s on 4 vCPUs (Intel Xeon).", "r²SCAN single point (12 atoms, 256 k-points, spin-polarised): 75 s on 4 vCPUs (Intel Xeon).", "Together these used 8.1 vCPU-minutes."]}}